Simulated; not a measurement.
{"series": "Core levels of the products of the adsorption of InCl3 on bare silicides and aluminides", "what_changes": "the compound", "about": "These values are gathered from the members' own records, and the series may have further members that aren't given here. A pair of members is compared in the methods that have both. The methods disagree on it if two put it in opposite orders, each by more than any stated margin, and it's otherwise too close to tell if one is within that margin. Signs are counted likewise. A percentage is null where the mean size is within the margin. Agreement between methods doesn't show that they're right.", "quantities": [{"quantity": "In 3d5/2 binding energy from the Fermi level, in eV", "methods_and_checks": ["Plane-wave PAW DFT in VASP 6.6.1, as the difference of total energies with and without a core hole, corrected on a surface for the hole's periodic images. Each functional takes the same structure, which r²SCAN+rVV10 in our DFT code relaxed, mostly from a learned potential's proposal. Each element's binding energies are tied to one measured line, so the functionals' agreement on their size shows little, and it's their changes between members that test them. The runs have a frozen core, and on our test molecules r²SCAN's 2p shifts of Al, Si, P and S were on average 6 to 7% larger than all-electron PySCF's, by up to 0.6 eV, and some metals' were off by as large a share or more. A small shift whose initial- and final-state parts nearly cancel can be off by a larger one. A member with unlike atoms of an element gives the sort that its note names. Unless the quantity names an element, that atom can be of another element from one member to the next, as the one that binds comes first. Outside metals each face has its own zero, its vacuum level, so a change of binding energy between faces includes that of their potentials, and spectra wouldn't show it as it stands. Members can differ in their site and coverage, and their own records have the known errors."], "members": [{"member": "bare C54-TiSi₂(001)", "note": "3d5/2 of In, bonded to Si of the surface; its sort is unchecked against measurements", "r²SCAN": 444.53, "RPBE": 444.5, "PBEsol": 444.53}, {"member": "bare CoSi₂(111), ending in a Si–Co–Si trilayer", "note": "3d5/2 of In in Cl2In, bonded to 2 Cl, and to Co and 2 Si of the surface; its sort is unchecked against measurements", "r²SCAN": 444.61, "RPBE": 444.56, "PBEsol": 444.54}, {"member": "bare NiSi(010), in the setting Pnma, whose b is the shortest axis", "note": "3d5/2 of In, bonded to Ni of the surface; its sort is unchecked against measurements", "r²SCAN": 444.35, "RPBE": 444.34, "PBEsol": 444.33}, {"member": "bare RuAl(110)", "note": "3d5/2 of In in ClIn, bonded to Cl, and to 2 Ru of the surface; its sort is unchecked against measurements", "r²SCAN": 443.8, "RPBE": 443.83, "PBEsol": 443.85}], "agreement": {"margin": 0.1, "all methods": {"on_each_member's_sign": {"agree": 4, "disagree": 0}, "on_each_pair's_order": {"agree": 5, "disagree": 0, "too_close_to_tell": 1}}, "RPBE against r²SCAN": {"on_each_member's_sign": {"agree": 4, "disagree": 0}, "on_each_pair's_order": {"agree": 5, "disagree": 0, "too_close_to_tell": 1}, "mean_difference": -0.015, "mean_absolute_difference_as_percent_of_the_mean_size": 0.0, "mean_absolute_difference_in_changes_between_members_as_percent_of_their_mean_size": 10.0}, "PBEsol against r²SCAN": {"on_each_member's_sign": {"agree": 4, "disagree": 0}, "on_each_pair's_order": {"agree": 5, "disagree": 0, "too_close_to_tell": 1}, "mean_difference": -0.01, "mean_absolute_difference_as_percent_of_the_mean_size": 0.0, "mean_absolute_difference_in_changes_between_members_as_percent_of_their_mean_size": 14.6}}}, {"quantity": "shift from free InCl3's In bonded to 3 Cl, in eV", "methods_and_checks": ["Plane-wave PAW DFT in VASP 6.6.1, as the difference of total energies with and without a core hole, corrected on a surface for the hole's periodic images. Each functional takes the same structure, which r²SCAN+rVV10 in our DFT code relaxed, mostly from a learned potential's proposal. Each element's binding energies are tied to one measured line, so the functionals' agreement on their size shows little, and it's their changes between members that test them. The runs have a frozen core, and on our test molecules r²SCAN's 2p shifts of Al, Si, P and S were on average 6 to 7% larger than all-electron PySCF's, by up to 0.6 eV, and some metals' were off by as large a share or more. A small shift whose initial- and final-state parts nearly cancel can be off by a larger one. A member with unlike atoms of an element gives the sort that its note names. Unless the quantity names an element, that atom can be of another element from one member to the next, as the one that binds comes first. Outside metals each face has its own zero, its vacuum level, so a change of binding energy between faces includes that of their potentials, and spectra wouldn't show it as it stands. Members can differ in their site and coverage, and their own records have the known errors."], "members": [{"member": "bare C54-TiSi₂(001)", "note": "3d5/2 of In, bonded to Si of the surface; counted from free InCl3's In bonded to 3 Cl; its sort is unchecked against measurements", "r²SCAN": -5.0, "RPBE": -4.89, "PBEsol": -4.78}, {"member": "bare CoSi₂(111), ending in a Si–Co–Si trilayer", "note": "3d5/2 of In in Cl2In, bonded to 2 Cl, and to Co and 2 Si of the surface; counted from free InCl3's In bonded to 3 Cl; its sort is unchecked against measurements", "r²SCAN": -3.4, "RPBE": -3.44, "PBEsol": -3.41}, {"member": "bare NiSi(010), in the setting Pnma, whose b is the shortest axis", "note": "3d5/2 of In, bonded to Ni of the surface; counted from free InCl3's In bonded to 3 Cl; its sort is unchecked against measurements", "r²SCAN": -4.23, "RPBE": -4.18, "PBEsol": -4.1}, {"member": "bare RuAl(110)", "note": "3d5/2 of In in ClIn, bonded to Cl, and to 2 Ru of the surface; counted from free InCl3's In bonded to 3 Cl; its sort is unchecked against measurements", "r²SCAN": -4.75, "RPBE": -4.64, "PBEsol": -4.51}], "agreement": {"margin": 0.1, "all methods": {"on_each_member's_sign": {"agree": 4, "disagree": 0}, "on_each_pair's_order": {"agree": 6, "disagree": 0}}, "RPBE against r²SCAN": {"on_each_member's_sign": {"agree": 4, "disagree": 0}, "on_each_pair's_order": {"agree": 6, "disagree": 0}, "mean_difference": 0.0575, "mean_absolute_difference_as_percent_of_the_mean_size": 1.8, "mean_absolute_difference_in_changes_between_members_as_percent_of_their_mean_size": 9.6}, "PBEsol against r²SCAN": {"on_each_member's_sign": {"agree": 4, "disagree": 0}, "on_each_pair's_order": {"agree": 6, "disagree": 0}, "mean_difference": 0.145, "mean_absolute_difference_as_percent_of_the_mean_size": 3.5, "mean_absolute_difference_in_changes_between_members_as_percent_of_their_mean_size": 15.8}}}, {"quantity": "Cl 2p3/2 binding energy from the Fermi level, in eV", "methods_and_checks": ["Plane-wave PAW DFT in VASP 6.6.1, as the difference of total energies with and without a core hole, corrected on a surface for the hole's periodic images. Each functional takes the same structure, which r²SCAN+rVV10 in our DFT code relaxed, mostly from a learned potential's proposal. Each element's binding energies are tied to one measured line, so the functionals' agreement on their size shows little, and it's their changes between members that test them. The runs have a frozen core, and on our test molecules r²SCAN's 2p shifts of Al, Si, P and S were on average 6 to 7% larger than all-electron PySCF's, by up to 0.6 eV, and some metals' were off by as large a share or more. A small shift whose initial- and final-state parts nearly cancel can be off by a larger one. A member with unlike atoms of an element gives the sort that its note names. Unless the quantity names an element, that atom can be of another element from one member to the next, as the one that binds comes first. Outside metals each face has its own zero, its vacuum level, so a change of binding energy between faces includes that of their potentials, and spectra wouldn't show it as it stands. Members can differ in their site and coverage, and their own records have the known errors."], "members": [{"member": "bare C54-TiSi₂(001)", "note": "2p3/2 of Cl, bonded to Ti of the surface; its sort is unchecked against measurements", "r²SCAN": 198.33, "RPBE": 198.36, "PBEsol": 198.41}, {"member": "bare CoSi₂(111), ending in a Si–Co–Si trilayer", "note": "2p3/2 of Cl, bonded to Si and Co of the surface; its sort is unchecked against measurements", "r²SCAN": 198.78, "RPBE": 198.81, "PBEsol": 198.85}, {"member": "bare NiSi(010), in the setting Pnma, whose b is the shortest axis", "note": "2p3/2 of Cl, bonded to Si of the surface; its sort is unchecked against measurements", "r²SCAN": 198.87, "RPBE": 198.85, "PBEsol": 198.88}, {"member": "bare RuAl(110)", "note": "2p3/2 of Cl, bonded to Al and 2 Ru of the surface; its sort is unchecked against measurements", "r²SCAN": 198.81, "RPBE": 198.87, "PBEsol": 198.93}], "agreement": {"margin": 0.1, "all methods": {"on_each_member's_sign": {"agree": 4, "disagree": 0}, "on_each_pair's_order": {"agree": 3, "disagree": 0, "too_close_to_tell": 3}}, "RPBE against r²SCAN": {"on_each_member's_sign": {"agree": 4, "disagree": 0}, "on_each_pair's_order": {"agree": 3, "disagree": 0, "too_close_to_tell": 3}, "mean_difference": 0.025, "mean_absolute_difference_as_percent_of_the_mean_size": 0.0, "mean_absolute_difference_in_changes_between_members_as_percent_of_their_mean_size": 14.5}, "PBEsol against r²SCAN": {"on_each_member's_sign": {"agree": 4, "disagree": 0}, "on_each_pair's_order": {"agree": 3, "disagree": 0, "too_close_to_tell": 3}, "mean_difference": 0.07, "mean_absolute_difference_as_percent_of_the_mean_size": 0.0, "mean_absolute_difference_in_changes_between_members_as_percent_of_their_mean_size": 20.6}}}, {"quantity": "shift from free InCl3's Cl bonded to In, in eV", "methods_and_checks": ["Plane-wave PAW DFT in VASP 6.6.1, as the difference of total energies with and without a core hole, corrected on a surface for the hole's periodic images. Each functional takes the same structure, which r²SCAN+rVV10 in our DFT code relaxed, mostly from a learned potential's proposal. Each element's binding energies are tied to one measured line, so the functionals' agreement on their size shows little, and it's their changes between members that test them. The runs have a frozen core, and on our test molecules r²SCAN's 2p shifts of Al, Si, P and S were on average 6 to 7% larger than all-electron PySCF's, by up to 0.6 eV, and some metals' were off by as large a share or more. A small shift whose initial- and final-state parts nearly cancel can be off by a larger one. A member with unlike atoms of an element gives the sort that its note names. Unless the quantity names an element, that atom can be of another element from one member to the next, as the one that binds comes first. Outside metals each face has its own zero, its vacuum level, so a change of binding energy between faces includes that of their potentials, and spectra wouldn't show it as it stands. Members can differ in their site and coverage, and their own records have the known errors."], "members": [{"member": "bare C54-TiSi₂(001)", "note": "2p3/2 of Cl, bonded to Ti of the surface; counted from free InCl3's Cl bonded to In; its sort is unchecked against measurements", "r²SCAN": -3.83, "RPBE": -3.82, "PBEsol": -3.7}, {"member": "bare CoSi₂(111), ending in a Si–Co–Si trilayer", "note": "2p3/2 of Cl, bonded to Si and Co of the surface; counted from free InCl3's Cl bonded to In; its sort is unchecked against measurements", "r²SCAN": -1.85, "RPBE": -1.97, "PBEsol": -1.9}, {"member": "bare NiSi(010), in the setting Pnma, whose b is the shortest axis", "note": "2p3/2 of Cl, bonded to Si of the surface; counted from free InCl3's Cl bonded to In; its sort is unchecked against measurements", "r²SCAN": -2.34, "RPBE": -2.44, "PBEsol": -2.35}, {"member": "bare RuAl(110)", "note": "2p3/2 of Cl, bonded to Al and 2 Ru of the surface; counted from free InCl3's Cl bonded to In; its sort is unchecked against measurements", "r²SCAN": -2.37, "RPBE": -2.39, "PBEsol": -2.23}], "agreement": {"margin": 0.1, "all methods": {"on_each_member's_sign": {"agree": 4, "disagree": 0}, "on_each_pair's_order": {"agree": 5, "disagree": 0, "too_close_to_tell": 1}}, "RPBE against r²SCAN": {"on_each_member's_sign": {"agree": 4, "disagree": 0}, "on_each_pair's_order": {"agree": 5, "disagree": 0, "too_close_to_tell": 1}, "mean_difference": -0.0575, "mean_absolute_difference_as_percent_of_the_mean_size": 2.4, "mean_absolute_difference_in_changes_between_members_as_percent_of_their_mean_size": 7.9}, "PBEsol against r²SCAN": {"on_each_member's_sign": {"agree": 4, "disagree": 0}, "on_each_pair's_order": {"agree": 5, "disagree": 0, "too_close_to_tell": 1}, "mean_difference": 0.0525, "mean_absolute_difference_as_percent_of_the_mean_size": 3.2, "mean_absolute_difference_in_changes_between_members_as_percent_of_their_mean_size": 11.9}}}, {"quantity": "shift from the substrate's own line, of a surface atom that the species has changed, in eV", "methods_and_checks": ["Plane-wave PAW DFT in VASP 6.6.1, as the difference of total energies with and without a core hole, corrected on a surface for the hole's periodic images. Each functional takes the same structure, which r²SCAN+rVV10 in our DFT code relaxed, mostly from a learned potential's proposal. Each element's binding energies are tied to one measured line, so the functionals' agreement on their size shows little, and it's their changes between members that test them. The runs have a frozen core, and on our test molecules r²SCAN's 2p shifts of Al, Si, P and S were on average 6 to 7% larger than all-electron PySCF's, by up to 0.6 eV, and some metals' were off by as large a share or more. A small shift whose initial- and final-state parts nearly cancel can be off by a larger one. A member with unlike atoms of an element gives the sort that its note names. Unless the quantity names an element, that atom can be of another element from one member to the next, as the one that binds comes first. Outside metals each face has its own zero, its vacuum level, so a change of binding energy between faces includes that of their potentials, and spectra wouldn't show it as it stands. Members can differ in their site and coverage, and their own records have the known errors."], "members": [{"member": "bare C54-TiSi₂(001)", "note": "2p3/2 of surface Ti bonded to 8 Si, and to Cl of the species; its sort is unchecked against measurements", "r²SCAN": 0.88, "RPBE": 0.81, "PBEsol": 0.81}, {"member": "bare CoSi₂(111), ending in a Si–Co–Si trilayer", "note": "2p3/2 of surface Co bonded to 7 Si, and to Cl of the species; its sort is unchecked against measurements", "r²SCAN": -0.23, "RPBE": -0.25, "PBEsol": -0.23}, {"member": "bare NiSi(010), in the setting Pnma, whose b is the shortest axis", "note": "2p3/2 of surface Ni bonded to 4 Si, and to In of the species; its sort is unchecked against measurements", "r²SCAN": -0.54, "RPBE": -0.53, "PBEsol": -0.52}, {"member": "bare RuAl(110)", "note": "3d5/2 of surface Ru bonded to 6 Al and 4 Ru, and to Cl and In of the species; its sort is unchecked against measurements", "r²SCAN": 0.13, "RPBE": 0.12, "PBEsol": 0.14}], "agreement": {"margin": 0.1, "all methods": {"on_each_member's_sign": {"agree": 4, "disagree": 0}, "on_each_pair's_order": {"agree": 6, "disagree": 0}}, "RPBE against r²SCAN": {"on_each_member's_sign": {"agree": 4, "disagree": 0}, "on_each_pair's_order": {"agree": 6, "disagree": 0}, "mean_difference": -0.0225, "mean_absolute_difference_as_percent_of_the_mean_size": 6.2, "mean_absolute_difference_in_changes_between_members_as_percent_of_their_mean_size": 5.4}, "PBEsol against r²SCAN": {"on_each_member's_sign": {"agree": 4, "disagree": 0}, "on_each_pair's_order": {"agree": 6, "disagree": 0}, "mean_difference": -0.01, "mean_absolute_difference_as_percent_of_the_mean_size": 5.6, "mean_absolute_difference_in_changes_between_members_as_percent_of_their_mean_size": 6.1}}}]}